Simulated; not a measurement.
{"formula": "C20H20O6", "space_group": "P-1", "property": "band gap", "method": {"name": "HSE06, without phonons or spin–orbit coupling, but for the values that name the coupling", "program": "dft", "known_error": "In our tests on crystals of molecules or rare-gas atoms, HSE06's gap was 2 to 4.6 eV narrower than our G₀W₀'s and 3.8 narrower than one measured band gap, though 0.3 above one edge of absorption."}, "notes": ["Coordinates of k are in the reciprocal axes of the conventional cell."], "values": {"band_gap_eV": 4.6, "gap_type": "indirect", "valence_top_at": "zone-boundary point k = (0, 0.5, 0)", "conduction_bottom_at": "zone-boundary point k = (0, 0, 0.5)", "least_direct_gap_eV": 4.63, "least_direct_gap_at": "zone-boundary point k = (0, 0, 0.5)", "band_gap_with_spin_orbit_eV": 4.6}, "structure": {"cell": {"a": 5.3, "b": 8.07, "c": 10.21, "alpha": 91.39, "beta": 85.4, "gamma": 72.64}, "sites": [["C", "2i", 0.0249, 0.2011, 0.2542], ["C", "2i", 0.0151, 0.7052, 0.8581], ["C", "2i", 0.0681, 0.0256, 0.597], ["C", "2i", 0.0996, 0.9269, 0.7199], ["C", "2i", 0.1831, 0.7371, 0.9477], ["C", "2i", 0.2028, 0.9258, 0.461], ["C", "2i", 0.2645, 0.9573, 0.8113], ["C", "2i", 0.3083, 0.8639, 0.9242], ["C", "2i", 0.3335, 0.7363, 0.473], ["C", "2i", 0.3923, 0.6626, 0.1444], ["H", "2i", 0.0805, 0.3941, 0.1218], ["H", "2i", 0.1335, 0.1406, 0.6087], ["H", "2i", 0.1544, 0.2292, 0.3228], ["H", "2i", 0.3171, 0.7927, 0.1929], ["H", "2i", 0.3464, 0.9847, 0.4156], ["H", "2i", 0.3608, 0.0573, 0.7943], ["H", "2i", 0.3411, 0.4285, 0.4863], ["H", "2i", 0.4016, 0.5647, 0.2167], ["H", "2i", 0.4382, 0.8904, 0.9928], ["H", "2i", 0.4098, 0.3565, 0.9053], ["O", "2i", 0.2133, 0.6383, 0.0546], ["O", "2i", 0.2173, 0.6263, 0.462], ["O", "2i", 0.4187, 0.2995, 0.4992]], "relaxed_in": "r²SCAN+rVV10", "starting_structure": "a measured one from the Crystallography Open Database"}, "ground_state": {"method": "r²SCAN+rVV10", "program": "dft", "energy_above_hull_meV_per_atom": 201, "band_gap_eV": 3.72, "magnetic_order": "none"}, "notes_on_the_results": {"notes": ["Spin–orbit coupling doesn't change the gap in r²SCAN on this structure, and so is taken not to change HSE06's.", "The remaining notes are on the crystal's structure and ground state.", "Its volume ends 5% smaller than in the measured structure from which it began. The calculation leaves out thermal and zero-point expansion."]}, "run_times": {"this_property": ["HSE06 single point with band energies (46 atoms, 18 k-points, bands at 8 k-points): 20 s on 16 vCPUs (AMD EPYC).", "r²SCAN single point, 2 runs (46 atoms): 5 s (24 k-points) and 10 s (96 k-points) on 16 vCPUs (AMD EPYC).", "r²SCAN single point with band energies, 2 runs (46 atoms, 24 k-points): 7 s (bands at 22 k-points) and 13 s (bands at 107 k-points) on 16 vCPUs (AMD EPYC).", "r²SCAN+SOC single point with band energies (46 atoms, 24 k-points, with a search for the band edges over many further k-points): 19 s on 16 vCPUs (AMD EPYC).", "Together these used 20 vCPU-minutes.", "Of these, the runs added for a study of the band edges with spin–orbit coupling (methods run: r²SCAN, r²SCAN+SOC) used 14 vCPU-minutes.", "A calculation may also rest on runs that weren't added for it."]}}